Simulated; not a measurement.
{"material": "Ta₂B on F-terminated diamond(111)", "family": "contacts to diamond", "design": {"semiconductor": "diamond", "face": "(111)", "contact": "Ta2B", "termination": "F"}, "name": "Ta₂B on F-terminated diamond(111)", "semiconductor": "diamond", "semiconductor_face": "(111)", "contact": "Ta2B", "contact_structure": "relaxed from COD 1511330", "contact_space_group": "I4/mcm", "spin": "none, so any magnetic order is left out", "terminating_element": "F", "segregated_element": null, "method": "Periodic cells of alternating semiconductor and contact, each with two interfaces and its own orientation of the contact, which takes the strain. The learned potential PET-MAD chose each cell's endings and arrangement. Our DFT code then relaxed all but the semiconductor's middle in r²SCAN (PAW, 480 eV). A barrier joins r²SCAN's Fermi level to the bulk's HSE06 band edges through the electrostatic potential in that middle, with spin–orbit coupling in the valence edge. It and the interface energy are means of the cell's two interfaces. The interface energy is against the bulk semiconductor and the strained contact, whose strain energy is the learned potential's, at the chemical potentials given, which are in the middle of any range that is left free, and against the pure element for any added atoms. That with no reservoir has each cell at the potentials that favour it least, of those that the two crystals allow. A relaxation has settled once its forces are under 0.12 eV/Å and the next step promises under 0.03 eV, or once they are under 0.35 eV/Å and two steps have gained under 0.03 eV.", "check_against_measurements": {"summary": "This method failed its comparison with measurements on such contacts. Against published hole barriers of 38 contacts on bare or terminated diamond, it was 0.62 eV off (root mean square), and 0.31 eV too high on average. The difference between two contacts or terminations was 0.66 eV off, which ties with the 0.67 eV of predicting none. Compounds and interface energies are unchecked. That comparison came before terminated faces were made to keep their order, and a rerun of most of those cases was no better. The calculated gap is 5.30 eV, against a measured 5.47 (as quoted by Baumann and Nemanich, Journal of Applied Physics 83, 2072, 1998). So these values are this method's, and aren't known to be a real contact's.", "properties": {}}, "notes": ["the interface energy includes the added atoms' binding, against their own gas or crystal, so it can be negative", "every interface is clean and at 0 K; the search lets the outer 3 to 4 Å of each crystal mix, which for a reactive metal can take up most or all of the contact, as that may be only 11 Å thick", "the search is short and can miss the lowest arrangement, and the barriers have no image lowering or band bending", "the k-mesh is shifted to leave out the zone's centre, so states at a band's very edge aren't sampled; a negative barrier means that the Fermi level lies in the band, and its size is rough", "VASP supplied the band edges' small steps from the k-mesh to the true extrema, and the spin–orbit shift", "each face has one terminating atom for each of its outer atoms, and the search favoured arrangements that keep that layer on it under the contact"], "caution": "Some of these results are doubtful; see the notes after them.", "electron_barrier_eV": 0.26, "hole_barrier_eV": 5.04, "hse06_band_gap_eV": 5.3, "interface_energy_J_per_m2": -2.28, "interface_energy_with_no_reservoir_J_per_m2": -2.2, "values_are": "means over the cells", "cells_without_a_result": 0, "barrier_standard_error_eV": 0.12, "barrier_standard_error_is": "from the 0.23 eV by which such a contact's cells usually scatter", "chemical_potentials_against_the_elements_eV": {"C": 0.0, "Ta": -0.44, "B": -0.88}, "cells": [{"contact_face": "(310)", "contact_strains_percent": [3.5, -4.7], "area_angstrom2": 43.9, "formula": "C144B14F16Ta26", "electron_barrier_eV": 0.25, "hole_barrier_eV": 5.04, "interface_energy_J_per_m2": -2.22, "k_mesh": [6, 4, 1], "largest_force_eV_per_angstrom": 0.287, "relaxation_settled": true, "thickest_mixed_layer_angstrom": 0.0, "contact_atoms": 40, "contact_atoms_over_3.6_angstrom_from_the_semiconductors": 40, "structure_from_the_learned_potential": {"lattice_angstrom": [[-5.035, 0.0, 0.0], [2.518, -8.722, 0.0], [2.506, -2.994, 35.106]], "species": ["Ta", "B", "B", "Ta", "Ta", "Ta", "B", "B", "Ta", "Ta", "Ta", "F", "F", "F", "F", "F", "F", "F", "F", "C", "C", "C", "C", "C", "C", "C", "C", "C", "C", "C", "C", "C", "C", "C", "C", "C", "C", "C", "C", "C", "C", "C", "C", "C", "C", "C", "C", "C", "C", "C", "C", "C", "C", "C", "C", "C", "C", "C", "C", "C", "C", "C", "C", "C", "C", "C", "C", "C", "C", "C", "C", "C", "C", "C", "C", "C", "C", "C", "C", "C", "C", "C", "C", "C", "C", "C", "C", "C", "C", "C", "C", "C", "C", "C", "C", "C", "C", "C", "C", "C", "C", "C", "C", "C", "C", "C", "C", "C", "C", "C", "C", "C", "C", "C", "C", "C", "C", "C", "C", "C", "C", "C", "C", "C", "C", "C", "C", "C", "C", "C", "C", "C", "C", "C", "C", "C", "C", "C", "C", "C", "C", "C", "C", "C", "C", "C", "C", "C", "C", "C", "C", "C", "C", "C", "C", "C", "C", "C", "C", "C", "C", "C", "C", "F", "F", "F", "F", "F", "F", "F", "F", "Ta", "Ta", "B", "B", "Ta", "Ta", "Ta", "Ta", "B", "B", "Ta", "Ta", "Ta", "B", "B", "Ta", "Ta", "Ta", "Ta", "B", "B", "Ta", "Ta", "Ta", "Ta", "B", "B", "Ta", "Ta"], "cartesian_positions_angstrom": [[-1.251, -6.381, -14.202], [0.362, -1.374, -13.892], [-2.864, -1.374, -13.889], [-1.249, -3.277, -13.887], [1.266, -5.094, -13.66], [1.266, -8.325, -13.639], [-2.823, -6.739, -12.373], [0.323, -6.737, -12.373], [-3.77, -2.792, -12.35], [-1.251, -8.491, -12.334], [-1.251, -5.299, -11.714], [-3.776, -3.648, -9.88], [-1.254, -3.639, -9.875], [-0.002, -1.455, -9.864], [-2.512, -1.452, -9.869], [-1.258, -7.981, -9.862], [0.005, -5.806, -9.838], [1.259, -7.98, -9.836], [-2.533, -5.807, -9.839], [-0.001, -1.451, -8.466], [-2.515, -1.449, -8.468], [1.26, -7.988, -8.457], [-3.777, -3.634, -8.456], [-1.253, -3.639, -8.449], [-1.257, -7.991, -8.443], [0.0, -5.815, -8.42], [-2.515, -5.81, -8.417], [-2.515, -2.906, -7.983], [0.003, -2.902, -7.981], [-3.777, -0.726, -7.98], [-1.256, -0.723, -7.975], [0.004, -7.27, -7.961], [-1.254, -5.086, -7.954], [-2.517, -7.269, -7.959], [1.258, -5.084, -7.961], [0.002, -2.909, -6.422], [-1.258, -0.728, -6.421], [-2.518, -2.907, -6.422], [-0.002, -7.272, -6.413], [-3.774, -0.73, -6.422], [-2.514, -7.272, -6.41], [-1.258, -5.084, -6.403], [1.259, -5.083, -6.411], [-3.776, -2.18, -5.909], [-1.256, -2.181, -5.906], [2.52, -8.726, -5.911], [-1.256, -6.542, -5.902], [-2.516, -4.357, -5.9], [0.002, -4.357, -5.9], [1.26, -6.543, -5.904], [0.002, -8.726, -5.906], [-3.774, -2.176, -4.364], [-1.256, -6.542, -4.361], [-2.515, -4.361, -4.363], [-2.515, 0.001, -4.367], [2.518, -8.722, -4.368], [-1.258, -2.18, -4.362], [1.26, -6.541, -4.362], [0.001, -4.358, -4.361], [0.0, -1.452, -3.854], [1.259, -7.993, -3.853], [0.002, -5.812, -3.852], [-2.514, -1.45, -3.855], [-1.256, -7.999, -3.85], [-2.518, -5.814, -3.849], [-3.773, -3.632, -3.852], [-1.259, -3.633, -3.855], [0.0, -1.454, -2.313], [1.259, -7.995, -2.313], [0.0, -5.814, -2.313], [-2.518, -1.454, -2.313], [-1.259, -7.995, -2.313], [-2.518, -5.814, -2.313], [-3.777, -3.634, -2.313], [-1.259, -3.634, -2.313], [-3.777, -0.727, -1.799], [-2.518, -7.268, -1.799], [1.259, -5.088, -1.799], [-1.259, -0.727, -1.799], [0.0, -7.268, -1.799], [-1.259, -5.088, -1.799], [-2.518, -2.907, -1.799], [0.0, -2.907, -1.799], [-3.777, -0.727, -0.257], [-2.518, -7.268, -0.257], [1.259, -5.088, -0.257], [-1.259, -0.727, -0.257], [0.0, -7.268, -0.257], [-1.259, -5.088, -0.257], [-2.518, -2.907, -0.257], [0.0, -2.907, -0.257], [-2.518, 0.0, 0.257], [-1.259, -6.541, 0.257], [-2.518, -4.361, 0.257], [0.0, 0.0, 0.257], [1.259, -6.541, 0.257], [0.0, -4.361, 0.257], [-1.259, -2.18, 0.257], [-3.777, -2.18, 0.257], [-2.518, 0.0, 1.799], [-1.259, -6.541, 1.799], [-2.518, -4.361, 1.799], [0.0, 0.0, 1.799], [1.259, -6.541, 1.799], [0.0, -4.361, 1.799], [-1.259, -2.18, 1.799], [-3.777, -2.18, 1.799], [1.259, -7.995, 2.313], [0.0, -5.814, 2.313], [-1.259, -3.634, 2.313], [-1.259, -7.995, 2.313], [-2.518, -5.814, 2.313], [-3.777, -3.634, 2.313], [0.0, -1.454, 2.313], [-2.518, -1.454, 2.313], [1.256, -7.998, 3.856], [-0.002, -5.817, 3.847], [-1.262, -3.632, 3.853], [-1.262, -7.995, 3.853], [-2.52, -5.815, 3.848], [-3.778, -3.634, 3.855], [-0.004, -1.452, 3.854], [-2.52, -1.453, 3.853], [-2.521, -7.268, 4.364], [-2.519, -2.905, 4.364], [-1.259, -5.088, 4.36], [-0.002, -7.27, 4.364], [-0.002, -2.906, 4.363], [1.257, -5.091, 4.364], [-3.778, -0.727, 4.364], [-1.262, -0.729, 4.365], [-2.522, -2.905, 5.906], [-1.262, -5.086, 5.897], [1.255, -5.087, 5.902], [-0.001, -7.269, 5.907], [-0.003, -2.904, 5.905], [-2.523, -7.27, 5.906], [-3.78, -0.726, 5.909], [-1.261, -0.728, 5.908], [-0.004, -4.361, 6.408], [-1.263, -6.542, 6.413], [1.255, -6.541, 6.415], [-3.78, -2.176, 6.419], [-2.522, -4.362, 6.406], [-1.262, -2.18, 6.42], [-2.519, 0.001, 6.421], [-2.522, -8.721, 6.422], [-0.004, -4.359, 7.955], [-1.262, -6.543, 7.965], [-2.52, -4.358, 7.954], [-3.781, -2.18, 7.971], [1.256, -6.54, 7.973], [-1.263, -2.18, 7.975], [-2.524, -0.002, 7.983], [-0.004, -0.004, 7.983], [-0.008, -5.813, 8.424], [-2.518, -5.812, 8.427], [-1.262, -3.634, 8.432], [-3.781, -3.636, 8.446], [1.254, -7.995, 8.459], [-1.264, -7.993, 8.465], [-2.522, -1.458, 8.472], [-0.005, -1.458, 8.473], [-3.778, -3.644, 9.821], [-1.262, -3.644, 9.834], [0.018, -5.816, 9.853], [-2.528, -5.812, 9.858], [-1.262, -7.976, 9.865], [-2.524, -1.454, 9.874], [-0.004, -1.457, 9.873], [1.257, -7.976, 9.898], [-1.26, -5.695, 11.744], [-1.259, -2.464, 12.331], [0.312, -4.235, 12.374], [-2.834, -4.236, 12.375], [1.258, -8.185, 12.379], [-3.776, -2.645, 13.649], [1.258, -5.872, 13.674], [-1.26, -7.689, 13.908], [-0.353, -0.88, 13.911], [-2.17, -0.88, 13.91], [-1.261, -4.579, 14.208], [1.256, -8.042, 15.438], [-1.26, -2.324, 15.562], [-2.22, -6.155, 15.683], [-0.304, -6.156, 15.684], [-3.779, -1.085, 15.949], [-3.778, -4.151, 15.972], [-1.261, -4.598, 17.269], [-1.261, -7.589, 17.358], [0.293, -2.622, 17.56], [-2.817, -2.622, 17.56], [1.256, -6.37, 17.762], [-1.261, -0.641, 17.848], [-3.779, -1.087, 19.142], [-3.779, -4.156, 19.173], [0.295, -7.806, 19.435], [2.215, -7.805, 19.436], [-1.262, -2.92, 19.561], [-1.262, -5.92, 19.681]]}, "structure_relaxed_in_r2scan": {"lattice_angstrom": [[-5.035, 0.0, 0.0], [2.518, -8.722, 0.0], [2.51, -2.977, 36.981]], "species": ["Ta", "B", "B", "Ta", "Ta", "Ta", "B", "B", "Ta", "Ta", "Ta", "F", "F", "F", "F", "F", "F", "F", "F", "C", "C", "C", "C", "C", "C", "C", "C", "C", "C", "C", "C", "C", "C", "C", "C", "C", "C", "C", "C", "C", "C", "C", "C", "C", "C", "C", "C", "C", "C", "C", "C", "C", "C", "C", "C", "C", "C", "C", "C", "C", "C", "C", "C", "C", "C", "C", "C", "C", "C", "C", "C", "C", "C", "C", "C", "C", "C", "C", "C", "C", "C", "C", "C", "C", "C", "C", "C", "C", "C", "C", "C", "C", "C", "C", "C", "C", "C", "C", "C", "C", "C", "C", "C", "C", "C", "C", "C", "C", "C", "C", "C", "C", "C", "C", "C", "C", "C", "C", "C", "C", "C", "C", "C", "C", "C", "C", "C", "C", "C", "C", "C", "C", "C", "C", "C", "C", "C", "C", "C", "C", "C", "C", "C", "C", "C", "C", "C", "C", "C", "C", "C", "C", "C", "C", "C", "C", "C", "C", "C", "C", "C", "C", "C", "F", "F", "F", "F", "F", "F", "F", "F", "Ta", "Ta", "B", "B", "Ta", "Ta", "Ta", "Ta", "B", "B", "Ta", "Ta", "Ta", "B", "B", "Ta", "Ta", "Ta", "Ta", "B", "B", "Ta", "Ta", "Ta", "Ta", "B", "B", "Ta", "Ta"], "cartesian_positions_angstrom": [[-1.239, -6.379, -15.225], [0.366, -1.344, -15.034], [-2.844, -1.341, -15.032], [-1.239, -3.269, -15.013], [1.279, -5.105, -14.613], [1.276, -8.301, -14.674], [-2.822, -6.772, -13.267], [0.333, -6.768, -13.28], [-3.758, -2.742, -13.47], [-1.24, -8.495, -13.41], [-1.247, -5.204, -12.894], [-3.778, -3.638, -9.837], [-1.261, -3.634, -9.832], [0.004, -1.461, -9.832], [-2.523, -1.454, -9.829], [-1.26, -7.996, -9.824], [0.005, -5.804, -9.831], [1.256, -7.991, -9.831], [-2.528, -5.813, -9.835], [-0.0, -1.456, -8.471], [-2.52, -1.456, -8.468], [1.258, -7.999, -8.474], [-3.777, -3.632, -8.471], [-1.262, -3.638, -8.464], [-1.261, -8.0, -8.466], [-0.001, -5.816, -8.468], [-2.52, -5.816, -8.47], [-2.518, -2.909, -7.968], [-0.002, -2.91, -7.971], [-3.779, -0.731, -7.966], [-1.26, -0.73, -7.964], [-0.002, -7.271, -7.969], [-1.261, -5.091, -7.968], [-2.519, -7.271, -7.97], [1.258, -5.086, -7.969], [-0.004, -2.908, -6.424], [-1.261, -0.732, -6.415], [-2.519, -2.908, -6.422], [-0.002, -7.271, -6.422], [-3.779, -0.73, -6.42], [-2.519, -7.27, -6.424], [-1.262, -5.088, -6.422], [1.257, -5.09, -6.421], [-3.78, -2.185, -5.908], [-1.261, -2.185, -5.907], [2.516, -8.723, -5.91], [-1.261, -6.542, -5.91], [-2.521, -4.361, -5.909], [-0.003, -4.362, -5.91], [1.257, -6.544, -5.911], [-0.002, -8.724, -5.909], [-3.778, -2.18, -4.366], [-1.26, -6.543, -4.367], [-2.52, -4.362, -4.366], [-2.519, -0.003, -4.366], [2.517, -8.722, -4.367], [-1.26, -2.181, -4.365], [1.258, -6.544, -4.368], [-0.0, -4.362, -4.367], [-0.0, -1.452, -3.853], [1.257, -7.998, -3.854], [-0.001, -5.817, -3.854], [-2.52, -1.455, -3.852], [-1.26, -7.996, -3.854], [-2.519, -5.816, -3.854], [-3.778, -3.633, -3.854], [-1.261, -3.636, -3.853], [0.0, -1.454, -2.313], [1.259, -7.995, -2.313], [0.0, -5.814, -2.313], [-2.518, -1.454, -2.313], [-1.259, -7.995, -2.313], [-2.518, -5.814, -2.313], [-3.777, -3.634, -2.313], [-1.259, -3.634, -2.313], [-3.777, -0.727, -1.799], [-2.518, -7.268, -1.799], [1.259, -5.088, -1.799], [-1.259, -0.727, -1.799], [0.0, -7.268, -1.799], [-1.259, -5.088, -1.799], [-2.518, -2.907, -1.799], [0.0, -2.907, -1.799], [-3.777, -0.727, -0.257], [-2.518, -7.268, -0.257], [1.259, -5.088, -0.257], [-1.259, -0.727, -0.257], [0.0, -7.268, -0.257], [-1.259, -5.088, -0.257], [-2.518, -2.907, -0.257], [0.0, -2.907, -0.257], [-2.518, 0.0, 0.257], [-1.259, -6.541, 0.257], [-2.518, -4.361, 0.257], [0.0, 0.0, 0.257], [1.259, -6.541, 0.257], [0.0, -4.361, 0.257], [-1.259, -2.18, 0.257], [-3.777, -2.18, 0.257], [-2.518, 0.0, 1.799], [-1.259, -6.541, 1.799], [-2.518, -4.361, 1.799], [0.0, 0.0, 1.799], [1.259, -6.541, 1.799], [0.0, -4.361, 1.799], [-1.259, -2.18, 1.799], [-3.777, -2.18, 1.799], [1.259, -7.995, 2.313], [0.0, -5.814, 2.313], [-1.259, -3.634, 2.313], [-1.259, -7.995, 2.313], [-2.518, -5.814, 2.313], [-3.777, -3.634, 2.313], [0.0, -1.454, 2.313], [-2.518, -1.454, 2.313], [1.258, -7.992, 3.849], [-0.0, -5.815, 3.855], [-1.259, -3.63, 3.854], [-1.259, -7.995, 3.853], [-2.518, -5.814, 3.855], [-3.777, -3.632, 3.854], [-0.001, -1.449, 3.854], [-2.518, -1.449, 3.854], [-2.519, -7.27, 4.366], [-2.519, -2.903, 4.368], [-1.259, -5.085, 4.369], [-0.001, -7.27, 4.368], [0.001, -2.902, 4.37], [1.258, -5.086, 4.368], [-3.777, -0.725, 4.37], [-1.26, -0.721, 4.37], [-2.515, -2.905, 5.912], [-1.257, -5.084, 5.913], [1.259, -5.082, 5.913], [-0.001, -7.264, 5.912], [-0.001, -2.906, 5.914], [-2.515, -7.263, 5.911], [-3.775, -0.725, 5.914], [-1.258, -0.722, 5.916], [-0.002, -4.359, 6.429], [-1.259, -6.535, 6.42], [1.26, -6.54, 6.418], [-3.776, -2.18, 6.424], [-2.514, -4.358, 6.426], [-1.259, -2.176, 6.43], [-2.518, 0.005, 6.428], [-2.515, -8.716, 6.424], [-0.0, -4.351, 7.975], [-1.256, -6.542, 7.968], [-2.516, -4.354, 7.972], [-3.776, -2.169, 7.972], [1.263, -6.535, 7.966], [-1.257, -2.174, 7.975], [-2.518, 0.005, 7.977], [0.002, 0.0, 7.972], [0.002, -5.809, 8.464], [-2.513, -5.809, 8.465], [-1.26, -3.627, 8.475], [-3.774, -3.626, 8.476], [1.26, -7.99, 8.464], [-1.26, -7.992, 8.474], [-2.515, -1.449, 8.477], [-0.0, -1.451, 8.48], [-3.78, -3.625, 9.834], [-1.254, -3.626, 9.84], [0.005, -5.823, 9.835], [-2.504, -5.812, 9.835], [-1.255, -7.981, 9.842], [-2.525, -1.444, 9.835], [0.004, -1.454, 9.837], [1.253, -7.986, 9.828], [-1.235, -5.74, 12.68], [-1.244, -2.446, 13.206], [0.339, -4.172, 13.06], [-2.818, -4.176, 13.072], [1.273, -8.198, 13.26], [-3.761, -2.636, 14.462], [1.272, -5.836, 14.407], [-1.246, -7.67, 14.804], [-0.334, -0.873, 14.827], [-2.158, -0.876, 14.825], [-1.245, -4.56, 15.015], [1.268, -7.994, 16.288], [-1.247, -2.327, 16.43], [-2.224, -6.119, 16.504], [-0.275, -6.116, 16.497], [-3.764, -1.091, 16.803], [-3.761, -4.154, 16.806], [-1.248, -4.579, 18.1], [-1.245, -7.569, 18.151], [0.307, -2.597, 18.389], [-2.8, -2.598, 18.386], [1.27, -6.346, 18.623], [-1.245, -0.616, 18.674], [-3.767, -1.04, 19.967], [-3.764, -4.104, 19.972], [0.3, -7.8, 20.278], [2.249, -7.797, 20.271], [-1.245, -2.867, 20.344], [-1.243, -5.922, 20.487]]}}, {"contact_face": "(310)", "contact_strains_percent": [3.5, -4.7], "area_angstrom2": 43.9, "formula": "C160B14F16Ta26", "electron_barrier_eV": 0.27, "hole_barrier_eV": 5.02, "interface_energy_J_per_m2": -2.46, "k_mesh": [6, 4, 1], "largest_force_eV_per_angstrom": 0.267, "relaxation_settled": true, "thickest_mixed_layer_angstrom": 0.0, "contact_atoms": 40, "contact_atoms_over_3.6_angstrom_from_the_semiconductors": 40, "structure_from_the_learned_potential": {"lattice_angstrom": [[-5.035, 0.0, 0.0], [2.518, -8.722, 0.0], [-1.269, 0.121, 37.133]], "species": ["Ta", "Ta", "B", "B", "Ta", "Ta", "B", "B", "Ta", "Ta", "Ta", "F", "F", "F", "F", "F", "F", "F", "F", "C", "C", "C", "C", "C", "C", "C", "C", "C", "C", "C", "C", "C", "C", "C", "C", "C", "C", "C", "C", "C", "C", "C", "C", "C", "C", "C", "C", "C", "C", "C", "C", "C", "C", "C", "C", "C", "C", "C", "C", "C", "C", "C", "C", "C", "C", "C", "C", "C", "C", "C", "C", "C", "C", "C", "C", "C", "C", "C", "C", "C", "C", "C", "C", "C", "C", "C", "C", "C", "C", "C", "C", "C", "C", "C", "C", "C", "C", "C", "C", "C", "C", "C", "C", "C", "C", "C", "C", "C", "C", "C", "C", "C", "C", "C", "C", "C", "C", "C", "C", "C", "C", "C", "C", "C", "C", "C", "C", "C", "C", "C", "C", "C", "C", "C", "C", "C", "C", "C", "C", "C", "C", "C", "C", "C", "C", "C", "C", "C", "C", "C", "C", "C", "C", "C", "C", "C", "C", "C", "C", "C", "C", "C", "C", "C", "C", "C", "C", "C", "C", "C", "C", "C", "C", "C", "C", "C", "C", "C", "C", "F", "F", "F", "F", "F", "F", "F", "F", "Ta", "Ta", "Ta", "B", "B", "Ta", "Ta", "B", "B", "Ta", "Ta", "Ta", "Ta", "B", "B", "Ta", "Ta", "Ta", "Ta", "B", "B", "Ta", "Ta", "Ta", "Ta", "B", "B", "Ta", "Ta"], "cartesian_positions_angstrom": [[-2.51, -6.02, -16.251], [0.009, -0.401, -15.934], [-3.415, -2.31, -15.939], [-1.603, -2.31, -15.936], [0.008, -7.304, -15.71], [0.01, -4.077, -15.687], [0.958, -5.666, -14.419], [-0.94, -5.666, -14.42], [-2.509, -0.886, -14.404], [-2.51, -3.91, -14.382], [-2.509, -7.102, -13.754], [-3.78, -2.183, -11.921], [2.52, -8.715, -11.911], [-1.256, -2.185, -11.919], [0.001, -8.709, -11.92], [-2.512, -4.364, -11.91], [-0.002, -4.368, -11.886], [-1.243, -6.532, -11.892], [1.247, -6.539, -11.896], [-3.778, -2.176, -10.519], [-1.26, -2.182, -10.515], [0.0, -4.36, -10.505], [-2.518, -0.004, -10.499], [-5.038, 0.004, -10.481], [-2.521, -4.354, -10.49], [-1.263, -6.542, -10.473], [1.258, -6.542, -10.474], [-1.258, -3.634, -10.017], [-0.001, -1.457, -10.026], [-2.518, -1.457, -10.028], [-3.781, -3.627, -10.016], [-2.52, -5.81, -10.008], [-0.002, -5.812, -10.006], [1.255, -7.994, -10.015], [-1.257, -7.995, -10.019], [-1.261, -3.634, -8.462], [0.004, -1.456, -8.465], [-3.774, -3.633, -8.462], [-2.518, -1.456, -8.47], [0.002, -5.816, -8.456], [-2.517, -5.81, -8.454], [1.261, -8.001, -8.457], [-1.259, -7.996, -8.461], [1.259, -5.086, -7.95], [0.001, -2.912, -7.958], [-3.772, -0.728, -7.956], [-2.517, -2.907, -7.955], [-1.255, -5.087, -7.949], [0.003, -7.272, -7.949], [-1.258, -0.733, -7.951], [-2.515, -7.267, -7.95], [-3.771, -0.729, -6.414], [1.26, -5.084, -6.41], [0.0, -2.91, -6.415], [-1.26, -5.086, -6.41], [-1.257, -0.73, -6.41], [-2.515, -2.91, -6.413], [0.004, -7.266, -6.409], [-2.52, -7.266, -6.409], [-5.031, -0.001, -5.903], [-2.515, -0.001, -5.897], [-3.776, -2.184, -5.905], [1.262, -6.536, -5.894], [-1.257, -6.54, -5.9], [-1.257, -2.183, -5.901], [0.0, -4.362, -5.9], [-2.517, -4.362, -5.896], [-2.517, -8.726, -4.364], [-2.514, 0.001, -4.359], [1.262, -6.541, -4.358], [-3.774, -2.182, -4.367], [-1.255, -2.178, -4.365], [-1.257, -6.546, -4.364], [-2.52, -4.359, -4.36], [-0.0, -4.362, -4.363], [0.004, -1.455, -3.849], [1.261, -7.996, -3.849], [0.001, -5.816, -3.852], [-2.516, -1.455, -3.85], [-1.259, -7.997, -3.852], [-2.513, -5.814, -3.849], [-3.778, -3.634, -3.853], [-1.259, -3.632, -3.853], [0.0, -1.454, -2.313], [1.259, -7.995, -2.313], [0.0, -5.814, -2.313], [-2.518, -1.454, -2.313], [-1.259, -7.995, -2.313], [-2.518, -5.814, -2.313], [-3.777, -3.634, -2.313], [-1.259, -3.634, -2.313], [-3.777, -0.727, -1.799], [-2.518, -7.268, -1.799], [1.259, -5.088, -1.799], [-1.259, -0.727, -1.799], [0.0, -7.268, -1.799], [-1.259, -5.088, -1.799], [-2.518, -2.907, -1.799], [0.0, -2.907, -1.799], [-3.777, -0.727, -0.257], [-2.518, -7.268, -0.257], [1.259, -5.088, -0.257], [-1.259, -0.727, -0.257], [0.0, -7.268, -0.257], [-1.259, -5.088, -0.257], [-2.518, -2.907, -0.257], [0.0, -2.907, -0.257], [-2.518, 0.0, 0.257], [-1.259, -6.541, 0.257], [-2.518, -4.361, 0.257], [0.0, 0.0, 0.257], [1.259, -6.541, 0.257], [0.0, -4.361, 0.257], [-1.259, -2.18, 0.257], [-3.777, -2.18, 0.257], [-2.518, 0.0, 1.799], [-1.259, -6.541, 1.799], [-2.518, -4.361, 1.799], [0.0, 0.0, 1.799], [1.259, -6.541, 1.799], [0.0, -4.361, 1.799], [-1.259, -2.18, 1.799], [-3.777, -2.18, 1.799], [1.259, -7.995, 2.313], [0.0, -5.814, 2.313], [-1.259, -3.634, 2.313], [-1.259, -7.995, 2.313], [-2.518, -5.814, 2.313], [-3.777, -3.634, 2.313], [0.0, -1.454, 2.313], [-2.518, -1.454, 2.313], [1.258, -7.996, 3.851], [0.001, -5.812, 3.851], [-1.256, -3.631, 3.85], [-1.259, -7.994, 3.852], [-2.518, -5.816, 3.856], [-3.776, -3.632, 3.85], [0.0, -1.456, 3.853], [-2.516, -1.451, 3.853], [-1.258, -0.726, 4.366], [1.259, -5.086, 4.364], [-3.776, -0.726, 4.365], [-2.517, -2.907, 4.364], [-2.518, -7.268, 4.364], [0.003, -2.911, 4.368], [-1.259, -5.088, 4.364], [-0.001, -7.265, 4.368], [-1.257, -0.727, 5.908], [-0.002, -2.906, 5.908], [-2.516, -2.907, 5.903], [-3.775, -0.724, 5.904], [-2.52, -7.266, 5.905], [-1.261, -5.092, 5.907], [-0.004, -7.264, 5.909], [1.256, -5.088, 5.906], [-1.261, -2.182, 6.418], [0.002, 0.003, 6.417], [0.002, -8.717, 6.413], [-3.774, -2.181, 6.413], [-2.52, -4.362, 6.414], [-0.002, -4.365, 6.418], [-1.261, -6.541, 6.425], [1.257, -6.54, 6.421], [-1.262, -2.18, 7.965], [2.516, -8.713, 7.969], [-0.003, -8.713, 7.968], [-3.776, -2.179, 7.965], [-0.004, -4.364, 7.971], [-2.516, -4.365, 7.97], [-1.258, -6.539, 7.981], [1.259, -6.538, 7.977], [-2.519, -1.442, 8.425], [-0.001, -1.443, 8.419], [-1.261, -7.993, 8.448], [-3.779, -3.639, 8.44], [1.257, -7.988, 8.452], [-1.258, -3.635, 8.46], [-2.518, -5.818, 8.471], [0.003, -5.816, 8.47], [-2.502, -1.445, 9.844], [0.004, -1.451, 9.838], [-1.262, -3.624, 9.84], [-2.521, -5.822, 9.869], [-3.789, -3.636, 9.858], [-1.258, -7.997, 9.876], [-0.007, -5.824, 9.875], [1.254, -8.009, 9.873], [-3.777, -0.883, 11.701], [-3.777, -4.074, 12.323], [1.259, -7.101, 12.342], [-2.206, -2.322, 12.367], [-0.312, -2.32, 12.369], [-1.258, -3.908, 13.63], [-1.261, -0.678, 13.653], [-2.872, -5.678, 13.883], [0.351, -5.679, 13.883], [-1.258, -7.582, 13.878], [-3.778, -1.964, 14.195], [1.256, -7.229, 15.414], [-3.779, -4.231, 15.54], [0.295, -0.393, 15.664], [-2.818, -0.393, 15.664], [-1.26, -5.469, 15.921], [-1.26, -2.398, 15.953], [-3.779, -1.95, 17.246], [-1.26, -7.682, 17.338], [-2.225, -3.933, 17.537], [-0.297, -3.933, 17.538], [-1.26, -0.18, 17.739], [1.258, -5.912, 17.829], [-1.26, -5.463, 19.121], [-1.26, -2.397, 19.149], [0.297, -7.472, 19.416], [-2.818, -7.472, 19.416], [-3.777, -3.633, 19.536], [-3.778, -0.635, 19.661]]}, "structure_relaxed_in_r2scan": {"lattice_angstrom": [[-5.035, 0.0, 0.0], [2.518, -8.722, 0.0], [-1.284, 0.03, 39.092]], "species": ["Ta", "Ta", "B", "B", "Ta", "Ta", "B", "B", "Ta", "Ta", "Ta", "F", "F", "F", "F", "F", "F", "F", "F", "C", "C", "C", "C", "C", "C", "C", "C", "C", "C", "C", "C", "C", "C", "C", "C", "C", "C", "C", "C", "C", "C", "C", "C", "C", "C", "C", "C", "C", "C", "C", "C", "C", "C", "C", "C", "C", "C", "C", "C", "C", "C", "C", "C", "C", "C", "C", "C", "C", "C", "C", "C", "C", "C", "C", "C", "C", "C", "C", "C", "C", "C", "C", "C", "C", "C", "C", "C", "C", "C", "C", "C", "C", "C", "C", "C", "C", "C", "C", "C", "C", "C", "C", "C", "C", "C", "C", "C", "C", "C", "C", "C", "C", "C", "C", "C", "C", "C", "C", "C", "C", "C", "C", "C", "C", "C", "C", "C", "C", "C", "C", "C", "C", "C", "C", "C", "C", "C", "C", "C", "C", "C", "C", "C", "C", "C", "C", "C", "C", "C", "C", "C", "C", "C", "C", "C", "C", "C", "C", "C", "C", "C", "C", "C", "C", "C", "C", "C", "C", "C", "C", "C", "C", "C", "C", "C", "C", "C", "C", "C", "F", "F", "F", "F", "F", "F", "F", "F", "Ta", "Ta", "Ta", "B", "B", "Ta", "Ta", "B", "B", "Ta", "Ta", "Ta", "Ta", "B", "B", "Ta", "Ta", "Ta", "Ta", "B", "B", "Ta", "Ta", "Ta", "Ta", "B", "B", "Ta", "Ta"], "cartesian_positions_angstrom": [[-2.495, -5.967, -17.301], [0.022, -0.355, -17.088], [-3.409, -2.283, -17.108], [-1.582, -2.28, -17.11], [0.022, -7.241, -16.688], [0.025, -4.044, -16.75], [0.968, -5.578, -15.356], [-0.912, -5.574, -15.344], [-2.494, -0.882, -15.546], [-2.494, -3.852, -15.488], [-2.486, -7.14, -14.968], [-3.769, -2.183, -11.89], [2.52, -8.726, -11.892], [-1.268, -2.175, -11.891], [-0.009, -8.715, -11.888], [-2.518, -4.362, -11.886], [0.001, -4.361, -11.888], [-1.254, -6.544, -11.892], [1.254, -6.541, -11.89], [-3.778, -2.182, -10.528], [-1.265, -2.177, -10.528], [-0.003, -4.359, -10.53], [-2.52, 0.004, -10.522], [-5.038, -0.002, -10.524], [-2.517, -4.362, -10.524], [-1.258, -6.54, -10.526], [1.257, -6.543, -10.524], [-1.26, -3.63, -10.024], [-0.002, -1.456, -10.024], [-2.523, -1.45, -10.024], [-3.777, -3.636, -10.026], [-2.519, -5.817, -10.021], [-0.0, -5.812, -10.025], [1.259, -7.996, -10.023], [-1.263, -7.994, -10.027], [-1.261, -3.636, -8.478], [-0.001, -1.454, -8.477], [-3.777, -3.635, -8.48], [-2.519, -1.454, -8.478], [-0.002, -5.815, -8.478], [-2.519, -5.816, -8.476], [1.257, -7.993, -8.476], [-1.26, -7.995, -8.481], [1.258, -5.089, -7.964], [-0.001, -2.91, -7.967], [-3.777, -0.726, -7.964], [-2.519, -2.908, -7.965], [-1.26, -5.09, -7.963], [-0.003, -7.268, -7.964], [-1.26, -0.725, -7.964], [-2.518, -7.268, -7.964], [-3.777, -0.729, -6.423], [1.258, -5.088, -6.422], [-0.002, -2.909, -6.426], [-1.26, -5.087, -6.422], [-1.259, -0.729, -6.423], [-2.519, -2.905, -6.423], [-0.001, -7.269, -6.424], [-2.519, -7.268, -6.422], [-5.036, -0.0, -5.91], [-2.518, -0.001, -5.912], [-3.78, -2.182, -5.909], [1.257, -6.543, -5.911], [-1.259, -6.542, -5.911], [-1.258, -2.182, -5.908], [-0.001, -4.361, -5.909], [-2.519, -4.359, -5.91], [-2.519, -8.722, -4.367], [-2.519, -0.002, -4.371], [1.259, -6.542, -4.369], [-3.776, -2.179, -4.367], [-1.259, -2.181, -4.367], [-1.259, -6.541, -4.369], [-2.519, -4.36, -4.369], [-0.001, -4.363, -4.367], [-0.0, -1.454, -3.853], [1.256, -7.995, -3.854], [0.001, -5.817, -3.853], [-2.517, -1.454, -3.853], [-1.258, -7.995, -3.854], [-2.518, -5.814, -3.854], [-3.778, -3.634, -3.854], [-1.26, -3.635, -3.854], [0.0, -1.454, -2.313], [1.259, -7.995, -2.313], [0.0, -5.814, -2.313], [-2.518, -1.454, -2.313], [-1.259, -7.995, -2.313], [-2.518, -5.814, -2.313], [-3.777, -3.634, -2.313], [-1.259, -3.634, -2.313], [-3.777, -0.727, -1.799], [-2.518, -7.268, -1.799], [1.259, -5.088, -1.799], [-1.259, -0.727, -1.799], [0.0, -7.268, -1.799], [-1.259, -5.088, -1.799], [-2.518, -2.907, -1.799], [0.0, -2.907, -1.799], [-3.777, -0.727, -0.257], [-2.518, -7.268, -0.257], [1.259, -5.088, -0.257], [-1.259, -0.727, -0.257], [0.0, -7.268, -0.257], [-1.259, -5.088, -0.257], [-2.518, -2.907, -0.257], [0.0, -2.907, -0.257], [-2.518, 0.0, 0.257], [-1.259, -6.541, 0.257], [-2.518, -4.361, 0.257], [0.0, 0.0, 0.257], [1.259, -6.541, 0.257], [0.0, -4.361, 0.257], [-1.259, -2.18, 0.257], [-3.777, -2.18, 0.257], [-2.518, 0.0, 1.799], [-1.259, -6.541, 1.799], [-2.518, -4.361, 1.799], [0.0, 0.0, 1.799], [1.259, -6.541, 1.799], [0.0, -4.361, 1.799], [-1.259, -2.18, 1.799], [-3.777, -2.18, 1.799], [1.259, -7.995, 2.313], [0.0, -5.814, 2.313], [-1.259, -3.634, 2.313], [-1.259, -7.995, 2.313], [-2.518, -5.814, 2.313], [-3.777, -3.634, 2.313], [0.0, -1.454, 2.313], [-2.518, -1.454, 2.313], [1.259, -7.993, 3.853], [0.0, -5.812, 3.856], [-1.257, -3.636, 3.854], [-1.259, -7.994, 3.856], [-2.517, -5.812, 3.855], [-3.775, -3.631, 3.853], [0.002, -1.453, 3.856], [-2.519, -1.454, 3.856], [-1.259, -0.725, 4.37], [1.26, -5.085, 4.366], [-3.775, -0.725, 4.369], [-2.514, -2.908, 4.369], [-2.519, -7.266, 4.367], [-0.0, -2.908, 4.368], [-1.259, -5.088, 4.366], [0.001, -7.267, 4.368], [-1.26, -0.724, 5.914], [0.001, -2.909, 5.908], [-2.516, -2.906, 5.912], [-3.775, -0.726, 5.91], [-2.515, -7.268, 5.908], [-1.257, -5.085, 5.906], [0.0, -7.265, 5.91], [1.259, -5.088, 5.907], [-1.255, -2.179, 6.418], [0.002, 0.0, 6.425], [-0.001, -8.717, 6.423], [-3.778, -2.18, 6.424], [-2.518, -4.362, 6.418], [0.002, -4.361, 6.422], [-1.258, -6.538, 6.421], [1.261, -6.54, 6.418], [-1.258, -2.172, 7.966], [2.52, -8.719, 7.971], [0.003, -8.716, 7.969], [-3.774, -2.178, 7.97], [0.005, -4.359, 7.969], [-2.513, -4.362, 7.963], [-1.254, -6.54, 7.968], [1.264, -6.545, 7.964], [-2.518, -1.448, 8.467], [0.004, -1.451, 8.467], [-1.257, -7.993, 8.467], [-3.769, -3.632, 8.465], [1.262, -7.995, 8.468], [-1.256, -3.63, 8.464], [-2.514, -5.814, 8.466], [0.008, -5.814, 8.463], [-2.523, -1.453, 9.838], [0.006, -1.454, 9.838], [-1.252, -3.626, 9.823], [-2.512, -5.826, 9.83], [-3.778, -3.632, 9.831], [-1.263, -7.988, 9.846], [0.005, -5.817, 9.825], [1.265, -7.994, 9.839], [-3.79, -0.837, 12.715], [-3.782, -4.122, 13.238], [1.254, -7.093, 13.295], [-2.208, -2.397, 13.109], [-0.329, -2.401, 13.097], [-1.265, -3.936, 14.5], [-1.262, -0.734, 14.439], [-2.868, -5.695, 14.859], [0.343, -5.698, 14.861], [-1.262, -7.622, 14.836], [-3.781, -2.01, 15.053], [1.259, -7.299, 16.323], [-3.779, -4.244, 16.464], [0.285, -0.455, 16.532], [-2.802, -0.452, 16.54], [-1.262, -5.48, 16.838], [-1.265, -2.416, 16.842], [-3.778, -1.993, 18.136], [-1.264, -7.723, 18.187], [-2.227, -3.974, 18.421], [-0.297, -3.975, 18.424], [-1.261, -0.225, 18.658], [1.254, -5.955, 18.709], [-1.259, -5.531, 20.003], [-1.262, -2.468, 20.006], [0.278, -7.496, 20.306], [-2.809, -7.493, 20.313], [-3.781, -3.704, 20.38], [-3.784, -0.65, 20.522]]}}, {"contact_face": "(101)", "contact_strains_percent": [5.8, -5.1], "area_angstrom2": 43.9, "formula": "C144B16F16Ta32", "electron_barrier_eV": 0.25, "hole_barrier_eV": 5.05, "interface_energy_J_per_m2": -2.21, "k_mesh": [6, 4, 1], "largest_force_eV_per_angstrom": 0.24, "relaxation_settled": true, "thickest_mixed_layer_angstrom": 0.0, "contact_atoms": 48, "contact_atoms_over_3.6_angstrom_from_the_semiconductors": 48, "structure_from_the_learned_potential": {"lattice_angstrom": [[-5.035, 0.0, 0.0], [2.518, -8.722, 0.0], [0.727, 1.504, 37.39]], "species": ["Ta", "Ta", "B", "B", "Ta", "Ta", "B", "B", "Ta", "Ta", "Ta", "Ta", "F", "F", "F", "F", "F", "F", "F", "F", "C", "C", "C", "C", "C", "C", "C", "C", "C", "C", "C", "C", "C", "C", "C", "C", "C", "C", "C", "C", "C", "C", "C", "C", "C", "C", "C", "C", "C", "C", "C", "C", "C", "C", "C", "C", "C", "C", "C", "C", "C", "C", "C", "C", "C", "C", "C", "C", "C", "C", "C", "C", "C", "C", "C", "C", "C", "C", "C", "C", "C", "C", "C", "C", "C", "C", "C", "C", "C", "C", "C", "C", "C", "C", "C", "C", "C", "C", "C", "C", "C", "C", "C", "C", "C", "C", "C", "C", "C", "C", "C", "C", "C", "C", "C", "C", "C", "C", "C", "C", "C", "C", "C", "C", "C", "C", "C", "C", "C", "C", "C", "C", "C", "C", "C", "C", "C", "C", "C", "C", "C", "C", "C", "C", "C", "C", "C", "C", "C", "C", "C", "C", "C", "C", "C", "C", "C", "C", "C", "C", "C", "C", "C", "C", "F", "F", "F", "F", "F", "F", "F", "F", "Ta", "Ta", "Ta", "Ta", "B", "B", "Ta", "Ta", "B", "B", "Ta", "Ta", "Ta", "Ta", "B", "B", "Ta", "Ta", "Ta", "Ta", "B", "B", "Ta", "Ta", "Ta", "Ta", "B", "B", "Ta", "Ta", "Ta", "Ta", "B", "B", "Ta", "Ta"], "cartesian_positions_angstrom": [[-4.387, -0.688, -14.317], [-0.602, -5.049, -14.311], [-3.228, -4.571, -13.904], [-1.986, -0.202, -13.902], [-1.79, -2.569, -13.732], [1.978, -6.94, -13.728], [-2.908, -0.948, -12.529], [0.884, -5.316, -12.529], [0.729, -3.036, -12.509], [-0.551, -7.389, -12.499], [-2.025, -4.836, -11.871], [-0.777, -0.48, -11.877], [-1.256, -3.637, -9.873], [0.008, -1.453, -9.868], [1.259, -7.988, -9.87], [-2.53, -5.832, -9.857], [-3.766, -3.629, -9.859], [-1.257, -7.992, -9.859], [-2.507, -1.464, -9.834], [-0.002, -5.822, -9.83], [-2.515, -1.452, -8.447], [-1.261, -3.643, -8.444], [-3.776, -3.632, -8.453], [0.003, -5.822, -8.443], [-1.253, -7.988, -8.448], [-0.001, -1.45, -8.433], [-2.516, -5.812, -8.425], [1.266, -7.994, -8.436], [0.0, -2.906, -7.972], [1.26, -5.085, -7.964], [-1.257, -5.088, -7.964], [-2.518, -2.905, -7.966], [-3.771, -0.727, -7.971], [-1.257, -0.728, -7.963], [0.007, -7.269, -7.962], [-2.514, -7.266, -7.969], [-2.514, -2.91, -6.409], [-3.777, -0.726, -6.416], [-0.001, -2.908, -6.416], [1.265, -5.086, -6.41], [0.003, -7.272, -6.413], [-2.52, -7.27, -6.413], [-1.258, -5.09, -6.411], [-1.254, -0.726, -6.408], [-3.778, -2.181, -5.906], [-1.258, -2.182, -5.903], [1.26, -6.54, -5.9], [0.003, -4.36, -5.902], [-2.516, -8.722, -5.903], [-2.516, -4.361, -5.898], [0.002, -8.722, -5.901], [-1.258, -6.544, -5.907], [-3.78, -2.181, -4.361], [2.519, -8.72, -4.361], [-2.519, -4.36, -4.359], [-2.515, -0.002, -4.362], [-1.257, -2.182, -4.364], [1.256, -6.54, -4.357], [-0.001, -4.362, -4.36], [-1.256, -6.541, -4.361], [-0.003, -1.455, -3.849], [1.257, -7.994, -3.849], [0.003, -5.812, -3.854], [-2.518, -1.455, -3.856], [-1.254, -7.997, -3.848], [-2.519, -5.816, -3.851], [-3.78, -3.633, -3.848], [-1.256, -3.633, -3.851], [0.0, -1.454, -2.313], [1.259, -7.995, -2.313], [0.0, -5.814, -2.313], [-2.518, -1.454, -2.313], [-1.259, -7.995, -2.313], [-2.518, -5.814, -2.313], [-3.777, -3.634, -2.313], [-1.259, -3.634, -2.313], [-3.777, -0.727, -1.799], [-2.518, -7.268, -1.799], [1.259, -5.088, -1.799], [-1.259, -0.727, -1.799], [0.0, -7.268, -1.799], [-1.259, -5.088, -1.799], [-2.518, -2.907, -1.799], [0.0, -2.907, -1.799], [-3.777, -0.727, -0.257], [-2.518, -7.268, -0.257], [1.259, -5.088, -0.257], [-1.259, -0.727, -0.257], [0.0, -7.268, -0.257], [-1.259, -5.088, -0.257], [-2.518, -2.907, -0.257], [0.0, -2.907, -0.257], [-2.518, 0.0, 0.257], [-1.259, -6.541, 0.257], [-2.518, -4.361, 0.257], [0.0, 0.0, 0.257], [1.259, -6.541, 0.257], [0.0, -4.361, 0.257], [-1.259, -2.18, 0.257], [-3.777, -2.18, 0.257], [-2.518, 0.0, 1.799], [-1.259, -6.541, 1.799], [-2.518, -4.361, 1.799], [0.0, 0.0, 1.799], [1.259, -6.541, 1.799], [0.0, -4.361, 1.799], [-1.259, -2.18, 1.799], [-3.777, -2.18, 1.799], [1.259, -7.995, 2.313], [0.0, -5.814, 2.313], [-1.259, -3.634, 2.313], [-1.259, -7.995, 2.313], [-2.518, -5.814, 2.313], [-3.777, -3.634, 2.313], [0.0, -1.454, 2.313], [-2.518, -1.454, 2.313], [1.261, -8.0, 3.848], [-0.0, -5.815, 3.851], [-1.26, -3.635, 3.849], [-1.256, -7.997, 3.849], [-2.521, -5.815, 3.856], [-3.78, -3.635, 3.852], [-0.002, -1.457, 3.851], [-2.52, -1.46, 3.849], [-3.778, -0.729, 4.36], [-1.259, -5.089, 4.367], [-1.261, -0.733, 4.361], [-0.004, -2.909, 4.362], [-2.516, -7.271, 4.362], [0.004, -7.272, 4.364], [1.255, -5.086, 4.365], [-2.52, -2.912, 4.36], [-3.781, -0.728, 5.902], [-0.0, -7.266, 5.904], [-2.516, -2.908, 5.898], [-1.26, -5.087, 5.909], [-1.261, -0.731, 5.905], [-2.519, -7.269, 5.905], [0.002, -2.908, 5.903], [1.256, -5.084, 5.908], [-2.517, -4.359, 6.417], [-0.002, -4.36, 6.416], [1.258, -6.538, 6.413], [-1.26, -2.188, 6.412], [-0.002, 0.001, 6.41], [-2.522, -0.001, 6.412], [-3.774, -2.183, 6.406], [-1.258, -6.54, 6.42], [-2.514, -4.361, 7.972], [0.002, -4.359, 7.98], [1.258, -6.546, 7.963], [-2.519, -8.721, 7.966], [-1.256, -2.188, 7.968], [-3.777, -2.182, 7.962], [-2.521, 0.003, 7.97], [-1.264, -6.542, 7.973], [-2.518, -1.456, 8.424], [1.255, -7.996, 8.434], [-3.769, -3.628, 8.444], [-0.001, -1.451, 8.446], [-1.258, -3.64, 8.461], [-2.528, -5.819, 8.451], [0.0, -5.825, 8.436], [-1.265, -7.998, 8.455], [0.005, -1.454, 9.839], [-2.528, -5.812, 9.843], [-1.262, -3.642, 9.869], [-1.252, -8.005, 9.862], [-3.784, -3.622, 9.876], [-2.494, -1.438, 9.864], [1.262, -7.994, 9.875], [-0.011, -5.825, 9.876], [0.825, -6.783, 11.879], [-2.971, -2.428, 11.876], [-1.926, -8.594, 12.499], [-0.688, -4.227, 12.511], [-0.837, -1.946, 12.531], [-2.082, -6.312, 12.536], [-1.935, -0.317, 13.727], [-3.202, -4.687, 13.733], [-3.007, -7.057, 13.905], [-1.764, -2.688, 13.906], [-4.388, -2.211, 14.313], [-0.601, -6.573, 14.318], [-0.803, -4.241, 15.567], [-2.059, -8.602, 15.566], [0.307, -8.117, 16.115], [-3.471, -3.757, 16.114], [-3.292, -6.098, 16.159], [-2.036, -1.735, 16.158], [-0.817, -6.518, 17.502], [0.442, -2.157, 17.502], [-3.166, -0.15, 17.561], [0.61, -4.511, 17.561], [1.722, -8.395, 18.086], [-2.056, -4.034, 18.087], [1.568, -6.079, 19.302], [-2.208, -1.719, 19.302], [0.162, -1.241, 19.832], [-1.098, -5.602, 19.831], [-0.929, -7.955, 19.885], [0.33, -3.594, 19.885], [1.546, -8.375, 21.229], [-2.228, -4.015, 21.23], [-0.792, -1.996, 21.279], [-2.053, -6.358, 21.278], [-3.46, -1.513, 21.822], [0.314, -5.872, 21.823]]}, "structure_relaxed_in_r2scan": {"lattice_angstrom": [[-5.035, 0.0, 0.0], [2.518, -8.722, 0.0], [0.768, 1.451, 39.616]], "species": ["Ta", "Ta", "B", "B", "Ta", "Ta", "B", "B", "Ta", "Ta", "Ta", "Ta", "F", "F", "F", "F", "F", "F", "F", "F", "C", "C", "C", "C", "C", "C", "C", "C", "C", "C", "C", "C", "C", "C", "C", "C", "C", "C", "C", "C", "C", "C", "C", "C", "C", "C", "C", "C", "C", "C", "C", "C", "C", "C", "C", "C", "C", "C", "C", "C", "C", "C", "C", "C", "C", "C", "C", "C", "C", "C", "C", "C", "C", "C", "C", "C", "C", "C", "C", "C", "C", "C", "C", "C", "C", "C", "C", "C", "C", "C", "C", "C", "C", "C", "C", "C", "C", "C", "C", "C", "C", "C", "C", "C", "C", "C", "C", "C", "C", "C", "C", "C", "C", "C", "C", "C", "C", "C", "C", "C", "C", "C", "C", "C", "C", "C", "C", "C", "C", "C", "C", "C", "C", "C", "C", "C", "C", "C", "C", "C", "C", "C", "C", "C", "C", "C", "C", "C", "C", "C", "C", "C", "C", "C", "C", "C", "C", "C", "C", "C", "C", "C", "C", "C", "F", "F", "F", "F", "F", "F", "F", "F", "Ta", "Ta", "Ta", "Ta", "B", "B", "Ta", "Ta", "B", "B", "Ta", "Ta", "Ta", "Ta", "B", "B", "Ta", "Ta", "Ta", "Ta", "B", "B", "Ta", "Ta", "Ta", "Ta", "B", "B", "Ta", "Ta", "Ta", "Ta", "B", "B", "Ta", "Ta"], "cartesian_positions_angstrom": [[-4.338, -0.636, -15.562], [-0.562, -4.996, -15.562], [-3.21, -4.517, -15.163], [-1.95, -0.157, -15.163], [-1.768, -2.502, -14.957], [2.008, -6.862, -14.961], [-2.861, -0.877, -13.697], [0.913, -5.24, -13.7], [0.78, -2.967, -13.775], [-0.479, -7.327, -13.777], [-1.843, -4.737, -13.203], [-0.58, -0.368, -13.205], [-1.272, -3.631, -9.841], [-0.001, -1.453, -9.836], [1.256, -7.994, -9.837], [-2.522, -5.815, -9.838], [-3.781, -3.632, -9.836], [-1.26, -7.991, -9.836], [-2.519, -1.454, -9.839], [0.003, -5.814, -9.836], [-2.521, -1.453, -8.476], [-1.261, -3.634, -8.475], [-3.78, -3.632, -8.473], [-0.001, -5.815, -8.474], [-1.261, -7.994, -8.473], [-0.003, -1.453, -8.471], [-2.519, -5.816, -8.471], [1.256, -7.995, -8.472], [-0.005, -2.906, -7.972], [1.258, -5.087, -7.972], [-1.26, -5.087, -7.973], [-2.52, -2.907, -7.973], [-3.78, -0.726, -7.97], [-1.262, -0.726, -7.972], [-0.002, -7.268, -7.969], [-2.52, -7.269, -7.97], [-2.52, -2.906, -6.425], [-3.777, -0.726, -6.422], [-0.002, -2.906, -6.423], [1.258, -5.087, -6.425], [-0.001, -7.267, -6.421], [-2.52, -7.267, -6.422], [-1.26, -5.086, -6.426], [-1.26, -0.725, -6.423], [-3.778, -2.18, -5.91], [-1.262, -2.179, -5.91], [1.258, -6.539, -5.909], [-0.001, -4.36, -5.91], [-2.518, -8.721, -5.91], [-2.519, -4.36, -5.911], [-0.001, -8.721, -5.91], [-1.261, -6.54, -5.911], [-3.778, -2.18, -4.369], [2.518, -8.72, -4.368], [-2.518, -4.36, -4.369], [-2.518, 0.002, -4.37], [-1.26, -2.179, -4.368], [1.258, -6.542, -4.369], [-0.002, -4.361, -4.369], [-1.258, -6.541, -4.37], [-0.001, -1.452, -3.854], [1.258, -7.995, -3.854], [-0.0, -5.815, -3.854], [-2.52, -1.451, -3.855], [-1.258, -7.994, -3.855], [-2.518, -5.814, -3.856], [-3.778, -3.634, -3.855], [-1.26, -3.633, -3.854], [0.0, -1.454, -2.313], [1.259, -7.995, -2.313], [0.0, -5.814, -2.313], [-2.518, -1.454, -2.313], [-1.259, -7.995, -2.313], [-2.518, -5.814, -2.313], [-3.777, -3.634, -2.313], [-1.259, -3.634, -2.313], [-3.777, -0.727, -1.799], [-2.518, -7.268, -1.799], [1.259, -5.088, -1.799], [-1.259, -0.727, -1.799], [0.0, -7.268, -1.799], [-1.259, -5.088, -1.799], [-2.518, -2.907, -1.799], [0.0, -2.907, -1.799], [-3.777, -0.727, -0.257], [-2.518, -7.268, -0.257], [1.259, -5.088, -0.257], [-1.259, -0.727, -0.257], [0.0, -7.268, -0.257], [-1.259, -5.088, -0.257], [-2.518, -2.907, -0.257], [0.0, -2.907, -0.257], [-2.518, 0.0, 0.257], [-1.259, -6.541, 0.257], [-2.518, -4.361, 0.257], [0.0, 0.0, 0.257], [1.259, -6.541, 0.257], [0.0, -4.361, 0.257], [-1.259, -2.18, 0.257], [-3.777, -2.18, 0.257], [-2.518, 0.0, 1.799], [-1.259, -6.541, 1.799], [-2.518, -4.361, 1.799], [0.0, 0.0, 1.799], [1.259, -6.541, 1.799], [0.0, -4.361, 1.799], [-1.259, -2.18, 1.799], [-3.777, -2.18, 1.799], [1.259, -7.995, 2.313], [0.0, -5.814, 2.313], [-1.259, -3.634, 2.313], [-1.259, -7.995, 2.313], [-2.518, -5.814, 2.313], [-3.777, -3.634, 2.313], [0.0, -1.454, 2.313], [-2.518, -1.454, 2.313], [1.26, -7.997, 3.854], [0.0, -5.816, 3.854], [-1.259, -3.634, 3.855], [-1.259, -7.995, 3.855], [-2.519, -5.815, 3.856], [-3.776, -3.635, 3.854], [0.001, -1.454, 3.854], [-2.517, -1.454, 3.854], [-3.776, -0.727, 4.368], [-1.259, -5.088, 4.367], [-1.258, -0.728, 4.369], [0.001, -2.908, 4.368], [-2.518, -7.269, 4.368], [0.001, -7.27, 4.368], [1.257, -5.088, 4.37], [-2.518, -2.907, 4.368], [-3.775, -0.727, 5.909], [0.0, -7.27, 5.91], [-2.517, -2.91, 5.91], [-1.259, -5.088, 5.909], [-1.258, -0.728, 5.91], [-2.519, -7.268, 5.909], [0.001, -2.908, 5.909], [1.259, -5.089, 5.912], [-2.518, -4.362, 6.424], [-0.0, -4.361, 6.423], [1.258, -6.542, 6.424], [-1.258, -2.182, 6.42], [0.0, -0.0, 6.42], [-2.516, -0.002, 6.424], [-3.775, -2.181, 6.42], [-1.259, -6.543, 6.42], [-2.516, -4.362, 7.973], [0.002, -4.363, 7.974], [1.258, -6.543, 7.974], [-2.518, -8.721, 7.971], [-1.258, -2.181, 7.968], [-3.775, -2.182, 7.97], [-2.518, -0.003, 7.974], [-1.256, -6.542, 7.968], [-2.516, -1.458, 8.474], [1.258, -7.996, 8.476], [-3.774, -3.634, 8.474], [0.0, -1.455, 8.473], [-1.257, -3.634, 8.475], [-2.516, -5.818, 8.475], [-0.0, -5.816, 8.472], [-1.259, -7.994, 8.476], [0.001, -1.454, 9.834], [-2.512, -5.808, 9.834], [-1.264, -3.636, 9.837], [-1.26, -7.999, 9.838], [-3.767, -3.637, 9.839], [-2.519, -1.454, 9.836], [1.258, -8.001, 9.838], [0.006, -5.814, 9.836], [0.632, -6.866, 12.966], [-3.155, -2.496, 12.964], [-1.974, -8.64, 13.539], [-0.716, -4.28, 13.54], [-0.838, -2.003, 13.448], [-2.101, -6.363, 13.45], [-1.943, -0.38, 14.716], [-3.202, -4.739, 14.714], [-3.02, -7.082, 14.919], [-1.76, -2.721, 14.915], [-4.411, -2.244, 15.328], [-0.635, -6.605, 15.326], [-0.787, -4.272, 16.583], [-2.045, -8.634, 16.583], [0.35, -8.137, 17.08], [-3.427, -3.777, 17.08], [-3.274, -6.114, 17.176], [-2.015, -1.753, 17.176], [-0.785, -6.559, 18.485], [0.474, -2.198, 18.486], [-3.159, -0.18, 18.583], [0.617, -4.54, 18.582], [1.737, -8.42, 19.085], [-2.04, -4.059, 19.085], [1.615, -6.092, 20.295], [-2.162, -1.731, 20.296], [0.216, -1.25, 20.799], [-1.043, -5.61, 20.798], [-0.9, -7.952, 20.896], [0.359, -3.591, 20.896], [1.59, -8.397, 22.203], [-2.187, -4.036, 22.203], [-0.774, -2.013, 22.3], [-2.034, -6.374, 22.3], [-3.417, -1.517, 22.797], [0.359, -5.877, 22.796]]}}, {"contact_face": "(101)", "contact_strains_percent": [5.8, -5.1], "area_angstrom2": 43.9, "formula": "C144B16F16Ta32", "electron_barrier_eV": 0.25, "hole_barrier_eV": 5.05, "interface_energy_J_per_m2": -2.22, "k_mesh": [6, 4, 1], "largest_force_eV_per_angstrom": 0.186, "relaxation_settled": true, "thickest_mixed_layer_angstrom": 0.0, "contact_atoms": 48, "contact_atoms_over_3.6_angstrom_from_the_semiconductors": 48, "structure_from_the_learned_potential": {"lattice_angstrom": [[-5.035, 0.0, 0.0], [2.518, -8.722, 0.0], [-1.604, 0.565, 37.38]], "species": ["Ta", "Ta", "B", "B", "Ta", "Ta", "B", "B", "Ta", "Ta", "Ta", "Ta", "F", "F", "F", "F", "F", "F", "F", "F", "C", "C", "C", "C", "C", "C", "C", "C", "C", "C", "C", "C", "C", "C", "C", "C", "C", "C", "C", "C", "C", "C", "C", "C", "C", "C", "C", "C", "C", "C", "C", "C", "C", "C", "C", "C", "C", "C", "C", "C", "C", "C", "C", "C", "C", "C", "C", "C", "C", "C", "C", "C", "C", "C", "C", "C", "C", "C", "C", "C", "C", "C", "C", "C", "C", "C", "C", "C", "C", "C", "C", "C", "C", "C", "C", "C", "C", "C", "C", "C", "C", "C", "C", "C", "C", "C", "C", "C", "C", "C", "C", "C", "C", "C", "C", "C", "C", "C", "C", "C", "C", "C", "C", "C", "C", "C", "C", "C", "C", "C", "C", "C", "C", "C", "C", "C", "C", "C", "C", "C", "C", "C", "C", "C", "C", "C", "C", "C", "C", "C", "C", "C", "C", "C", "C", "C", "C", "C", "C", "C", "C", "C", "C", "C", "F", "F", "F", "F", "F", "F", "F", "F", "Ta", "Ta", "Ta", "Ta", "B", "B", "Ta", "Ta", "B", "B", "Ta", "Ta", "Ta", "Ta", "B", "B", "Ta", "Ta", "Ta", "Ta", "B", "B", "Ta", "Ta", "Ta", "Ta", "B", "B", "Ta", "Ta", "Ta", "Ta", "B", "B", "Ta", "Ta"], "cartesian_positions_angstrom": [[-4.325, -2.147, -14.32], [-0.535, -6.509, -14.318], [-1.694, -2.626, -13.91], [-2.94, -6.995, -13.908], [-3.132, -4.625, -13.736], [-1.864, -0.255, -13.729], [-2.019, -6.248, -12.54], [-0.772, -1.885, -12.532], [-0.616, -4.164, -12.514], [-1.853, -8.528, -12.502], [-2.918, -2.362, -11.89], [0.895, -6.72, -11.872], [1.252, -8.004, -9.876], [-3.782, -3.612, -9.866], [-0.012, -5.813, -9.875], [-1.262, -8.0, -9.86], [-1.252, -3.636, -9.863], [-2.51, -1.426, -9.864], [-2.52, -5.81, -9.844], [0.009, -1.446, -9.842], [-2.524, -5.816, -8.45], [-1.264, -7.996, -8.45], [-1.256, -3.635, -8.452], [-3.778, -3.626, -8.442], [1.252, -7.987, -8.439], [0.0, -1.449, -8.451], [-0.003, -5.814, -8.437], [-2.517, -1.454, -8.425], [-2.518, -2.908, -7.972], [1.258, -5.085, -7.969], [-0.001, -2.903, -7.965], [-1.263, -5.087, -7.97], [-2.523, -7.269, -7.966], [-0.006, -7.265, -7.97], [-1.26, -0.721, -7.969], [-3.777, -0.727, -7.965], [0.0, -2.909, -6.414], [-2.518, -2.905, -6.416], [-1.261, -5.087, -6.417], [-0.004, -7.266, -6.417], [1.255, -5.089, -6.415], [-2.524, -7.269, -6.415], [-3.778, -0.722, -6.415], [-1.26, -0.727, -6.415], [-1.264, -6.541, -5.906], [-0.003, 0.002, -5.904], [0.002, -8.72, -5.901], [-1.258, -2.18, -5.904], [1.256, -6.543, -5.904], [-3.778, -2.177, -5.905], [-2.52, -4.36, -5.908], [-0.003, -4.364, -5.903], [-0.0, 0.003, -4.359], [-3.778, -2.182, -4.364], [-1.259, -2.18, -4.362], [-0.002, -8.722, -4.358], [1.256, -6.541, -4.361], [-0.002, -4.357, -4.361], [-2.519, -4.363, -4.363], [-1.261, -6.54, -4.363], [0.002, -1.454, -3.847], [1.257, -7.996, -3.846], [-0.002, -5.812, -3.851], [-2.52, -1.454, -3.851], [-1.258, -7.992, -3.848], [-2.519, -5.814, -3.849], [-3.779, -3.636, -3.85], [-1.261, -3.631, -3.848], [0.0, -1.454, -2.313], [1.259, -7.995, -2.313], [0.0, -5.814, -2.313], [-2.518, -1.454, -2.313], [-1.259, -7.995, -2.313], [-2.518, -5.814, -2.313], [-3.777, -3.634, -2.313], [-1.259, -3.634, -2.313], [-3.777, -0.727, -1.799], [-2.518, -7.268, -1.799], [1.259, -5.088, -1.799], [-1.259, -0.727, -1.799], [0.0, -7.268, -1.799], [-1.259, -5.088, -1.799], [-2.518, -2.907, -1.799], [0.0, -2.907, -1.799], [-3.777, -0.727, -0.257], [-2.518, -7.268, -0.257], [1.259, -5.088, -0.257], [-1.259, -0.727, -0.257], [0.0, -7.268, -0.257], [-1.259, -5.088, -0.257], [-2.518, -2.907, -0.257], [0.0, -2.907, -0.257], [-2.518, 0.0, 0.257], [-1.259, -6.541, 0.257], [-2.518, -4.361, 0.257], [0.0, 0.0, 0.257], [1.259, -6.541, 0.257], [0.0, -4.361, 0.257], [-1.259, -2.18, 0.257], [-3.777, -2.18, 0.257], [-2.518, 0.0, 1.799], [-1.259, -6.541, 1.799], [-2.518, -4.361, 1.799], [0.0, 0.0, 1.799], [1.259, -6.541, 1.799], [0.0, -4.361, 1.799], [-1.259, -2.18, 1.799], [-3.777, -2.18, 1.799], [1.259, -7.995, 2.313], [0.0, -5.814, 2.313], [-1.259, -3.634, 2.313], [-1.259, -7.995, 2.313], [-2.518, -5.814, 2.313], [-3.777, -3.634, 2.313], [0.0, -1.454, 2.313], [-2.518, -1.454, 2.313], [1.258, -7.994, 3.85], [-0.001, -5.814, 3.85], [-1.259, -3.636, 3.849], [-1.26, -7.993, 3.849], [-2.519, -5.814, 3.85], [-3.777, -3.636, 3.849], [-0.002, -1.455, 3.852], [-2.517, -1.453, 3.85], [-3.778, -0.727, 4.357], [-1.26, -0.726, 4.36], [0.0, -2.91, 4.357], [-0.001, -7.267, 4.36], [-2.519, -2.909, 4.357], [1.258, -5.088, 4.36], [-2.518, -7.267, 4.362], [-1.259, -5.088, 4.359], [-1.261, -0.728, 5.9], [-3.779, -0.727, 5.9], [-0.002, -7.269, 5.903], [-0.001, -2.909, 5.902], [-2.519, -7.268, 5.903], [-1.259, -5.09, 5.901], [-2.52, -2.906, 5.901], [1.257, -5.086, 5.902], [-2.518, -0.004, 6.406], [2.514, -8.724, 6.407], [-3.779, -2.179, 6.413], [1.258, -6.54, 6.41], [-1.26, -2.181, 6.413], [-1.26, -6.541, 6.413], [-2.518, -4.362, 6.411], [-0.003, -4.361, 6.414], [-2.523, -0.0, 7.956], [-2.518, -8.719, 7.956], [-1.261, -6.542, 7.963], [-3.78, -2.18, 7.968], [1.259, -6.54, 7.968], [-1.26, -2.178, 7.967], [-2.518, -4.362, 7.966], [-0.001, -4.362, 7.97], [1.254, -7.994, 8.416], [-2.521, -1.455, 8.429], [-1.259, -7.996, 8.445], [-0.003, -1.446, 8.445], [0.0, -5.818, 8.44], [-3.776, -3.633, 8.435], [-1.262, -3.633, 8.442], [-2.517, -5.816, 8.449], [-1.263, -8.008, 9.828], [-0.007, -1.437, 9.854], [-1.261, -3.628, 9.85], [1.259, -8.025, 9.863], [-2.516, -5.822, 9.862], [0.012, -5.812, 9.866], [-2.524, -1.443, 9.865], [-3.777, -3.643, 9.863], [-2.851, -2.69, 11.842], [0.95, -7.048, 11.884], [-0.074, -0.901, 12.49], [-1.352, -5.242, 12.501], [-1.197, -7.526, 12.514], [0.081, -3.175, 12.528], [-2.59, -0.428, 13.71], [1.179, -4.796, 13.723], [-0.268, -6.783, 13.894], [-4.025, -2.426, 13.895], [-1.408, -2.908, 14.293], [-2.67, -7.268, 14.308], [0.043, -0.877, 15.552], [-1.216, -5.235, 15.556], [1.45, -5.724, 16.099], [-2.324, -1.363, 16.096], [0.016, -7.742, 16.148], [-3.758, -3.381, 16.148], [-2.46, -7.32, 17.49], [-1.201, -2.959, 17.489], [-2.63, -4.97, 17.548], [-1.37, -0.608, 17.546], [0.036, -5.446, 18.074], [-3.739, -1.085, 18.071], [0.188, -7.762, 19.29], [-3.59, -3.401, 19.289], [-0.924, -3.882, 19.815], [-2.182, -8.242, 19.815], [-2.35, -5.889, 19.874], [-1.091, -1.528, 19.873], [0.21, -5.467, 21.216], [-3.569, -1.105, 21.216], [0.03, -3.127, 21.263], [-1.227, -7.488, 21.263], [-2.339, -3.612, 21.806], [1.441, -7.971, 21.808]]}, "structure_relaxed_in_r2scan": {"lattice_angstrom": [[-5.035, 0.0, 0.0], [2.518, -8.722, 0.0], [-1.706, 0.529, 39.593]], "species": ["Ta", "Ta", "B", "B", "Ta", "Ta", "B", "B", "Ta", "Ta", "Ta", "Ta", "F", "F", "F", "F", "F", "F", "F", "F", "C", "C", "C", "C", "C", "C", "C", "C", "C", "C", "C", "C", "C", "C", "C", "C", "C", "C", "C", "C", "C", "C", "C", "C", "C", "C", "C", "C", "C", "C", "C", "C", "C", "C", "C", "C", "C", "C", "C", "C", "C", "C", "C", "C", "C", "C", "C", "C", "C", "C", "C", "C", "C", "C", "C", "C", "C", "C", "C", "C", "C", "C", "C", "C", "C", "C", "C", "C", "C", "C", "C", "C", "C", "C", "C", "C", "C", "C", "C", "C", "C", "C", "C", "C", "C", "C", "C", "C", "C", "C", "C", "C", "C", "C", "C", "C", "C", "C", "C", "C", "C", "C", "C", "C", "C", "C", "C", "C", "C", "C", "C", "C", "C", "C", "C", "C", "C", "C", "C", "C", "C", "C", "C", "C", "C", "C", "C", "C", "C", "C", "C", "C", "C", "C", "C", "C", "C", "C", "C", "C", "C", "C", "C", "C", "F", "F", "F", "F", "F", "F", "F", "F", "Ta", "Ta", "Ta", "Ta", "B", "B", "Ta", "Ta", "B", "B", "Ta", "Ta", "Ta", "Ta", "B", "B", "Ta", "Ta", "Ta", "Ta", "B", "B", "Ta", "Ta", "Ta", "Ta", "B", "B", "Ta", "Ta", "Ta", "Ta", "B", "B", "Ta", "Ta"], "cartesian_positions_angstrom": [[-4.276, -2.109, -15.6], [-0.504, -6.472, -15.6], [-1.63, -2.588, -15.2], [-2.888, -6.952, -15.196], [-3.071, -4.605, -14.996], [-1.814, -0.245, -14.993], [-1.977, -6.228, -13.732], [-0.717, -1.87, -13.735], [-0.579, -4.141, -13.817], [-1.847, -8.5, -13.802], [-2.999, -2.378, -13.244], [0.773, -6.732, -13.242], [1.258, -7.997, -9.837], [-3.781, -3.638, -9.837], [-0.001, -5.815, -9.834], [-1.26, -8.0, -9.835], [-1.259, -3.636, -9.838], [-2.515, -1.451, -9.833], [-2.52, -5.815, -9.836], [-0.0, -1.455, -9.838], [-2.518, -5.814, -8.476], [-1.258, -7.996, -8.473], [-1.259, -3.634, -8.476], [-3.776, -3.633, -8.476], [1.258, -7.994, -8.473], [0.001, -1.452, -8.476], [0.001, -5.815, -8.473], [-2.517, -1.454, -8.473], [-2.517, -2.907, -7.971], [1.259, -5.086, -7.973], [0.001, -2.907, -7.972], [-1.258, -5.088, -7.971], [-2.517, -7.268, -7.97], [-0.0, -7.268, -7.969], [-1.259, -0.727, -7.972], [-3.775, -0.728, -7.971], [-0.001, -2.908, -6.424], [-2.518, -2.909, -6.424], [-1.259, -5.088, -6.423], [-0.001, -7.268, -6.423], [1.259, -5.088, -6.425], [-2.518, -7.269, -6.423], [-3.777, -0.727, -6.423], [-1.258, -0.727, -6.424], [-1.259, -6.542, -5.908], [-0.0, -0.0, -5.909], [0.0, -8.721, -5.91], [-1.26, -2.181, -5.91], [1.259, -6.542, -5.91], [-3.776, -2.182, -5.91], [-2.518, -4.362, -5.91], [0.0, -4.362, -5.909], [-0.001, -0.0, -4.369], [-3.777, -2.181, -4.368], [-1.259, -2.181, -4.368], [0.0, -8.723, -4.368], [1.258, -6.541, -4.368], [0.0, -4.361, -4.368], [-2.518, -4.361, -4.369], [-1.258, -6.541, -4.367], [0.0, -1.453, -3.854], [1.259, -7.996, -3.854], [0.0, -5.813, -3.853], [-2.518, -1.454, -3.854], [-1.259, -7.996, -3.855], [-2.518, -5.815, -3.854], [-3.777, -3.635, -3.854], [-1.258, -3.635, -3.854], [0.0, -1.454, -2.313], [1.259, -7.995, -2.313], [0.0, -5.814, -2.313], [-2.518, -1.454, -2.313], [-1.259, -7.995, -2.313], [-2.518, -5.814, -2.313], [-3.777, -3.634, -2.313], [-1.259, -3.634, -2.313], [-3.777, -0.727, -1.799], [-2.518, -7.268, -1.799], [1.259, -5.088, -1.799], [-1.259, -0.727, -1.799], [0.0, -7.268, -1.799], [-1.259, -5.088, -1.799], [-2.518, -2.907, -1.799], [0.0, -2.907, -1.799], [-3.777, -0.727, -0.257], [-2.518, -7.268, -0.257], [1.259, -5.088, -0.257], [-1.259, -0.727, -0.257], [0.0, -7.268, -0.257], [-1.259, -5.088, -0.257], [-2.518, -2.907, -0.257], [0.0, -2.907, -0.257], [-2.518, 0.0, 0.257], [-1.259, -6.541, 0.257], [-2.518, -4.361, 0.257], [0.0, 0.0, 0.257], [1.259, -6.541, 0.257], [0.0, -4.361, 0.257], [-1.259, -2.18, 0.257], [-3.777, -2.18, 0.257], [-2.518, 0.0, 1.799], [-1.259, -6.541, 1.799], [-2.518, -4.361, 1.799], [0.0, 0.0, 1.799], [1.259, -6.541, 1.799], [0.0, -4.361, 1.799], [-1.259, -2.18, 1.799], [-3.777, -2.18, 1.799], [1.259, -7.995, 2.313], [0.0, -5.814, 2.313], [-1.259, -3.634, 2.313], [-1.259, -7.995, 2.313], [-2.518, -5.814, 2.313], [-3.777, -3.634, 2.313], [0.0, -1.454, 2.313], [-2.518, -1.454, 2.313], [1.26, -7.996, 3.853], [-0.001, -5.816, 3.853], [-1.259, -3.634, 3.852], [-1.26, -7.994, 3.853], [-2.517, -5.815, 3.852], [-3.776, -3.634, 3.854], [-0.002, -1.454, 3.853], [-2.517, -1.453, 3.852], [-3.777, -0.727, 4.368], [-1.259, -0.726, 4.368], [-0.001, -2.908, 4.366], [0.001, -7.27, 4.366], [-2.517, -2.906, 4.366], [1.259, -5.089, 4.366], [-2.518, -7.267, 4.366], [-1.259, -5.087, 4.367], [-1.259, -0.727, 5.909], [-3.777, -0.727, 5.91], [-0.0, -7.268, 5.91], [0.001, -2.909, 5.908], [-2.517, -7.268, 5.908], [-1.258, -5.086, 5.908], [-2.518, -2.908, 5.908], [1.258, -5.087, 5.908], [-2.518, -0.0, 6.423], [2.518, -8.721, 6.423], [-3.776, -2.18, 6.423], [1.26, -6.54, 6.424], [-1.258, -2.181, 6.423], [-1.259, -6.54, 6.427], [-2.519, -4.362, 6.421], [0.001, -4.362, 6.424], [-2.518, -0.002, 7.971], [-2.518, -8.722, 7.97], [-1.259, -6.54, 7.974], [-3.777, -2.181, 7.969], [1.259, -6.542, 7.971], [-1.258, -2.18, 7.97], [-2.518, -4.361, 7.968], [0.001, -4.36, 7.969], [1.258, -7.997, 8.472], [-2.517, -1.456, 8.474], [-1.259, -7.995, 8.474], [-0.0, -1.453, 8.474], [0.001, -5.813, 8.472], [-3.776, -3.634, 8.474], [-1.259, -3.634, 8.47], [-2.518, -5.814, 8.473], [-1.26, -7.994, 9.836], [-0.004, -1.458, 9.837], [-1.257, -3.634, 9.834], [1.258, -7.998, 9.84], [-2.512, -5.816, 9.838], [-0.006, -5.817, 9.838], [-2.512, -1.453, 9.841], [-3.78, -3.633, 9.836], [-2.634, -2.624, 12.909], [1.16, -6.986, 12.918], [-0.024, -0.849, 13.481], [-1.283, -5.21, 13.482], [-1.164, -7.485, 13.394], [0.098, -3.125, 13.393], [-2.575, -0.387, 14.661], [1.202, -4.747, 14.659], [-0.241, -6.767, 14.861], [-4.019, -2.406, 14.86], [-1.367, -2.883, 15.272], [-2.625, -7.244, 15.275], [0.045, -0.856, 16.527], [-1.216, -5.214, 16.526], [1.425, -5.711, 17.024], [-2.35, -1.351, 17.023], [0.015, -7.735, 17.12], [-3.763, -3.374, 17.119], [-2.475, -7.289, 18.428], [-1.217, -2.928, 18.428], [-2.619, -4.948, 18.525], [-1.36, -0.587, 18.525], [0.038, -5.429, 19.028], [-3.738, -1.068, 19.028], [0.161, -7.756, 20.238], [-3.615, -3.396, 20.237], [-0.957, -3.877, 20.74], [-2.217, -8.238, 20.74], [-2.36, -5.896, 20.838], [-1.101, -1.536, 20.838], [0.186, -5.452, 22.146], [-3.591, -1.09, 22.145], [0.032, -3.114, 22.241], [-1.226, -7.474, 22.242], [-2.362, -3.61, 22.739], [1.416, -7.971, 22.737]]}}], "notes_on_the_results": {"notes": ["at electron barriers under 0.36 eV the Fermi level is inside r²SCAN's own conduction band, whose electrons may hold the barrier up", "the search could add or remove atoms at the chemical potentials given, as if from a reservoir, and the interface energy includes what that gained; had the two crystals been their only source, with pure elements left over, the same cells would give −2.20 J/m², or less if those elements reacted in turn"]}, "run_times": ["structure search with the learned potential PET-MAD, 5 runs (104 to 216 atoms): 844 to 1,563 s each on 16 vCPUs (AMD EPYC).", "r²SCAN relaxation in our DFT code, 4 runs (200 to 216 atoms): 967 to 1,722 s each on 16 vCPUs (Intel Xeon).", "r²SCAN single point in our DFT code, 4 runs (200 to 216 atoms): 1,671 to 2,906 s each on 16 vCPUs (Intel Xeon)."]}